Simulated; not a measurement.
{"formula": "TiCoNi2", "space_group": "P4/mmm", "property": "magnetic ground state among collinear orders", "method": {"name": "r²SCAN", "program": "dft", "known_error": "On metals of V to Ni other than oxides and halides in our tests, it told rightly whether a magnet has a net moment or is an antiferromagnet in 82 of 96, made strong magnets' net moments 14% too large on average, and gave moments to 13 of 22 that have no magnetic order. Its competing phases and elements may have used any of our builds. Put on one zero, their energies agreed within 0.13 meV per atom in nine of ten, but about one magnetic run in fifty ended in another state."}, "notes": ["The moments are spins alone, and a site's is that within a sphere whose radius is about 0.4 of its atom's shortest bond.", "Moments that are too large can reverse the polarisation's sign, as they do in iron.", "r²SCAN puts the magnetic metals Cr, Fe and Co too low in energy beside many of their compounds, so one that has been made can seem unstable, most of all where that element is among its competing phases.", "In our tests r²SCAN made most magnetic metals' net moments too large, a few by over half. A weak moment can be several times too large, and even a large one may not be real."], "caution": "Some of these results are doubtful; see the notes after them.", "structure": {"cell": {"a": 3.524, "c": 3.665}, "sites": [["Ti", "1a", 0, 0, 0], ["Co", "1c", 0.5, 0.5, 0], ["Ni", "2e", 0, 0.5, 0.5]], "relaxed_in": "r²SCAN", "starting_structure": "a calculated one from the Alexandria database"}, "values": {"magnetic_order": "ferromagnetic", "kind_of_order_is_decided_in_this_method": true, "net_moment_μB_per_formula_unit": 0.84, "magnetisation_T": 0.22, "site_moments_μB": {"Ti": -0.33, "Co": 0.95, "Ni": 0.25}, "spin_polarisation_at_fermi_level_percent": -87, "list_of_orders": [{"order": "parallel spins", "energy_meV_per_magnetic_atom": 0}, {"order": "spins opposed in none of the Co–Co pairs at 3.52 Å and half at 3.66 Å", "energy_meV_per_magnetic_atom": 27}, {"order": "spins opposed in none of the Co–Co pairs at 3.52 Å and all at 3.66 Å", "energy_meV_per_magnetic_atom": 64}, {"order": "spins opposed in half of the Co–Co pairs at 3.52 Å and all at 3.66 Å", "energy_meV_per_magnetic_atom": 106}, {"order": "spins opposed in all of the Co–Co pairs at 3.52 Å and all at 3.66 Å", "energy_meV_per_magnetic_atom": 119}]}, "ground_state": {"method": "r²SCAN", "program": "dft", "energy_above_hull_meV_per_atom": 34}, "notes_on_the_results": {"notes": ["By their coarse meshes of k-points, the list's energies can be several meV off.", "The polarisation is averaged over about 0.1 eV, and is negative since it favours the minority spin.", "The opposed moments on Ti are too small to count in the order's name, and over 0.5 μB they would make it ferrimagnetic.", "This is the lowest state found from nine collinear starts. The list's distances and energies, per Co, are from rougher runs with fewer k-points, on the structure relaxed from parallel spins. With the two compared states relaxed and with the full k-points, the best other state of short period (spins opposed in none of the pairs at 3.52 Å and all at 3.66 Å) lies 58 meV per Co higher. An order that turns over less often, as with two layers up and two down, or unevenly, as with one spin in four, lies closer to parallel spins, at +25 meV per Co with the full k-points, but isn't counted as the best other state. The list leaves out further states, from +126 up."]}}